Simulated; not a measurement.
{"formula": "TiCoRuZn", "space_group": "F-43m", "property": "optical response and colour of a metal", "method": {"name": "r²SCAN", "program": "dft", "known_error": "In our tests on 21 metals, its reflectance near 633 nm missed the measured one by 4 percentage points in the median, but by 19 to 28 in copper, TiN and AuAl₂, and in an earlier test by 38 in VN."}, "notes": ["The spectrum is that of independent particles, without local fields or spin–orbit coupling. The free electrons' damping isn't calculated, but taken as 0.1 eV. The transitions between bands are smeared by 0.1 eV, and their lifetimes, which would smooth peaks and dips, are left out.", "A reflectance is a flat surface's at normal incidence, and the colour is that of its mirror reflection in daylight. They and ε are means over polarisations. The film is free-standing and has that mean ε, and the sunlight is AM1.5G. The sphere is far smaller than the wavelength, and a value for a range is a mean over photon energy. The dip is the lowest clear local minimum from 390 to 750 nm, and its place is only rough.", "These are the figures of the magnetic order that is given, and can change much with that order. The plasma energy and colour can be far off if the moments are false. Its magnetic order, with its orbitals, has less symmetry than the structure, and so adds to any difference between polarisations. Domains, or warmth, would average that part out.", "The lowest plasmon is taken as the first energy at which ε₁ rises through zero with an ε₂ under 2, or under 5 if that zero is sharp. The strongest peak of energy loss can lie far higher. Over 8 eV ε₁ often grazes zero, so the plasmon can be many eV wide, and another zero could have counted. Its energy hasn't been tested against measurement.", "The remaining notes are on the crystal's structure and ground state.", "r²SCAN puts the magnetic metals Cr, Fe and Co too low in energy beside many of their compounds, so one that has been made can seem unstable, most of all where that element is among its competing phases.", "r²SCAN can give a metal moments that are too large, or that the real one lacks, and can choose the wrong order."], "caution": "The crystal's structure or ground state is in some doubt; see the notes after the results.", "structure": {"cell": {"a": 5.946}, "sites": [["Ti", "4a", 0, 0, 0], ["Co", "4c", 0.25, 0.25, 0.25], ["Ru", "4d", 0.75, 0.75, 0.75], ["Zn", "4b", 0.5, 0.5, 0.5]], "relaxed_in": "r²SCAN", "starting_structure": "a calculated one from the Open Quantum Materials Database"}, "values": {"unscreened_plasma_energy_of_free_electrons_eV": 3.23, "polarisation_of_plasmon_and_onset": "in the direction in which the crystal conducts best", "lowest_plasmon_eV": 15.33, "interband_onset_eV": null, "reflectance_percent": {"450 nm": 55, "550 nm": 55, "633 nm": 50, "650 nm": 50}, "permittivity_at_633_nm": {"ε1": 7.3, "ε2": 21}, "dip_in_reflectance": {"wavelength_nm": 490, "reflectance_percent": 50}, "interband_ε2": {"0.5 eV": 89, "0.75 eV": 32, "1 eV": 27, "1.25 eV": 43, "1.5 eV": 41, "2 eV": 21, "3 eV": 28, "5 eV": 7.6}, "colour_CIELAB": {"L*": 78, "a*": -1, "b*": -1, "C*": 2}, "sunlight_absorbed_by_an_opaque_piece_percent": 42, "daylight_through_a_10_nm_film_percent": 18, "width_of_hyperbolic_range_eV": null, "absorption_of_a_small_sphere_in_water_um2_per_um3": {"400 to 700 nm": 9.1, "700 to 1350 nm": 3.7}, "mean_interband_ε2_from_800_to_2500_nm": 41}, "ground_state": {"method": "r²SCAN", "program": "dft", "energy_above_hull_meV_per_atom": 138, "magnetic_order": "antiferromagnetic"}, "notes_on_the_results": {"notes": ["The free electrons' plasma energy is 3.23 eV (3.4 at 36° from b, 3.4 at 42° from a and 2.8 at 55° from a). The plasmon is given for light polarised in the direction in which the crystal conducts best. That polarisation's ε₁ first rises through zero at 0.81 eV, but with an ε₂ of 27 that is too damped to count as a plasmon. The lowest zero that is sharp, or has little loss, is the plasmon at 15.33 eV.", "Up to 8 eV, the mean ε₂ of the transitions between bands has local peaks of 43 at 1.3 eV and 29 at 2.9 eV. For light polarised in the direction in which the crystal conducts best, the ε₂ of the transitions between bands is already over 1 at 0.3 eV, the lowest energy that is looked at, so no onset is given. A clear window, in which it stays under 1 just above the plasmon, is looked for only where the plasmon lies under 5 eV.", "Between 0.5 and 5 eV, a small sphere of it in water absorbs with its most prominent peak at 2.44 eV, where its cross-section for each volume is 11 μm² per μm³ and ε is 2.0 + 19i for the polarisation that absorbs most. By 5 eV that cross-section has risen further, to 61. The sphere's plasmon needs ε₁ near −3.5 and a small ε₂.", "From 0.3 eV, the lowest energy that is looked at, to 0.43 eV, ε₁ is negative for one polarisation and positive for another, and that is the widest of several such stretches. But to count as hyperbolic it has to be larger in size than ε₂ in both, and no such range is 0.05 eV wide. Within that stretch it comes nearest at 0.32 eV, where ε is −22 + 121i at 38° from c and 8.5 + 131i at 55° from a.", "The order of its spins splits polarisations that the structure makes alike, so its contrast between polarisations and any hyperbolic range may owe something to that order, and aren't given as values.", "The remaining notes are on the crystal's structure and ground state.", "In its magnetic order, a distortion strains the crystal by up to 0.3%, which is averaged out in the structure that is given."]}, "run_times": {"this_property": ["r²SCAN single point with independent-particle optics (8 atoms, 2,048 k-points, 122 bands, k·p interpolation between the k-points, spin-polarised): 3.2 min on 16 vCPUs (Intel Xeon)."]}}